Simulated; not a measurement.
{"formula": "CaYAg2", "space_group": "P4/mmm", "property": "plasma frequency and Fermi velocity", "method": {"name": "r²SCAN", "program": "The DFT code and BoltzTraP2 26.3.1", "known_error": "In our tests on 28 metals, its plasma frequencies missed the measured ones by 13% in the median and were mostly too high, most of all in the magnets Fe and FeSn, at 1.7 and 2.6 times the measured."}, "notes": ["BoltzTraP2 interpolated the bands from 195 irreducible k-points. The sums over the Fermi surface are at 300 K, without spin–orbit coupling. The plasma frequency is Drude's, unscreened. All electrons are taken to have one mean free path λ, which isn't calculated. Correlations that make electrons heavier are left out."], "caution": "The crystal's structure or ground state is in some doubt; see the notes after the results.", "values": {"plasma_frequency_eV": 5.0, "rms_fermi_velocity_1e5_m_per_s": 5.82, "resistivity_times_mean_free_path_1e-16_ohm_m2": 12.4, "lowest_plasma_frequency_eV": 4.64, "highest_plasma_frequency_eV": 5.16, "resistivity_times_mean_free_path_along_best_axis_1e-16_ohm_m2": 11.9, "resistivity_times_mean_free_path_along_worst_axis_1e-16_ohm_m2": 13.3}, "structure": {"cell": {"a": 3.645, "c": 7.387}, "sites": [["Ca", "1a", 0, 0, 0], ["Y", "1b", 0, 0, 0.5], ["Ag", "2h", 0.5, 0.5, 0.2705]], "relaxed_in": "r²SCAN", "starting_structure": "a calculated one from the Alexandria database"}, "ground_state": {"method": "r²SCAN", "program": "dft", "energy_above_hull_meV_per_atom": 13, "magnetic_order": "none"}, "notes_on_the_results": {"notes": ["The plasma frequency is 5.16 eV in the ab plane and 4.64 along c, with a root mean square of 5.00. On their own k-mesh, these sums have 0.69 states per eV and atom at the Fermi level.", "The resistivity times λ is 11.9 × 10⁻¹⁶ Ω m² in the ab plane and 13.3 along c, with a harmonic mean of 12.4.", "The remaining notes are on the crystal's structure and ground state.", "Learned potentials relaxed some other structures of this formula and put them higher, and DFT didn't calculate them, so one may still be lower."]}, "run_times": {"this_property": ["r²SCAN single point with band energies, 3 runs (4 atoms, 432 k-points): from 11 s (bands at 195 k-points) to 15 s (bands at 320 k-points) on 4 vCPUs (AMD EPYC), summing to 40 s.", "BoltzTraP2, band interpolation and Boltzmann transport, 2 runs (4 atoms, 4 bands): 9 s (90 irreducible k-points) and 13 s (195 irreducible k-points) on 4 vCPUs (AMD EPYC).", "Together these used 4.1 vCPU-minutes."]}}